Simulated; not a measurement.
{"formula": "K3LaEr2Se6", "space_group": "C2/m", "property": "effective masses", "method": {"name": "r²SCAN+rVV10 without spin–orbit coupling or phonons, as the bare bands' conductivity masses, averaged over each edge's carriers at 300 K", "program": "Our DFT code and BoltzTraP2 26.3.1", "known_error": "We have no test with 4f electrons in the core, and in our tests against HSE06 with spin–orbit coupling, r²SCAN's mean masses were 8% off for the electrons of 12 semiconductors and 13% off for the holes of nine, which were mostly too light."}, "notes": ["A carrier's mass is the harmonic mean over directions.", "The distance to the next band is the least at one k-point, among the states within 0.1 eV of the edge.", "Real 4f levels, which are left out, can lie within the gap, and then take the place of a band edge.", "Coordinates of k are in the reciprocal axes of the conventional cell.", "The remaining notes are on the crystal's structure and ground state.", "Er is calculated as trivalent, with its 4f electrons held in the core, so their moment and levels are left out. Its PAW file is pslibrary's, regenerated with an added f projector that was set by agreement with VASP.", "The gap in r²SCAN+rVV10 is usually too narrow, but the 4f levels that are left out, above all Pr's and Tb's, can really lie inside a wide gap, and make the real one narrower still."], "structure": {"cell": {"a": 7.318, "b": 12.681, "c": 7.937, "beta": 107.96}, "sites": [["K", "2a", 0, 0, 0], ["K", "4g", 0, 0.3363, 0], ["La", "2d", 0, 0.5, 0.5], ["Er", "4h", 0, 0.167, 0.5], ["Se", "4i", 0.2216, 0, 0.7082], ["Se", "8j", 0.2437, 0.3261, 0.709]], "relaxed_in": "r²SCAN+rVV10", "starting_structure": "a calculated one from the Alexandria database"}, "values": {"electron_mass_mₑ": 0.58, "electron_masses_by_direction_mₑ": {"along b": 0.52, "at 3° from a": 0.53, "at 3° from the normal to the ab plane": 0.71}, "electron_density_of_states_mass_mₑ": 1.4, "effective_density_of_conduction_states_at_300_K_per_cm3": 4.1e+19, "conduction_bottom_at": "zone-boundary point k = (0, 1, 0)", "distance_to_the_next_conduction_band_eV": 0.26, "hole_mass_mₑ": 0.81, "hole_masses_by_direction_mₑ": {"along a": 0.59, "along b": 0.6, "normal to the ab plane": 3.2}, "hole_density_of_states_mass_mₑ": 1.5, "effective_density_of_valence_states_at_300_K_per_cm3": 4.4e+19, "valence_top_at": "Γ", "distance_to_the_next_valence_band_eV": 0.0}, "ground_state": {"method": "r²SCAN+rVV10", "program": "our DFT code", "energy_above_hull_meV_per_atom": 9, "magnetic_order_without_4f_moments": "none"}, "run_times": {"this_property": ["Our DFT code, r²SCAN+rVV10 single point with band energies, 6 runs (12 atoms, 30 k-points): from 5 s (bands at 53 k-points) to 28 s (bands at 320 k-points) on 16 vCPUs, summing to 83 s.", "BoltzTraP2, band interpolation and Boltzmann transport (12 atoms, 6 bands, 772 irreducible k-points): 30 s on 4 vCPUs (AMD EPYC).", "Together these used 24 vCPU-minutes."]}}